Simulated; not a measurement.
{"reaction": "BiH3 + NH3 → BiH2(NH2) + H2", "what": "Exchange of H in bismuth trihydride with NH3, in the gas", "ligands": {"NH2": "amido"}, "about": "Each species is calculated as one uncharged molecule in vacuum, in its lowest form found, whatever its form in a real solid, liquid or vapour. Molecules are chosen to fill series, and some have never been made.", "series": ["Exchange of H in MH3 with NH3, in the gas", "Exchange of X in BiX3 with NH3, in the gas"], "method": {"program": "The DFT code, in Gaussian basis sets, with all electrons and scalar relativity (X2C).", "structures": "Shapes, conformers and spins were searched with the learned potential OrbMol-v2. The lowest few of each spin were then relaxed in PBE0-D3(BJ), which also gave the harmonic vibrations. That used x2c-TZVPPall on C and H, and the energies' basis on other atoms.", "energies": "Single points on those structures, each with a search for lower electronic states, in x2c-TZVPPall (quadruple zeta from K on) with added diffuse functions, and with no counterpoise correction. Open shells are unrestricted, and so is a singlet where that lowers it. Each species has the spin that is lowest in ωB97M-V, which is the main method. ωB97M(2) is a double hybrid.", "CCSD(T)": "On restricted Hartree–Fock orbitals, in x2c-TZVPPall, plus MP2's change on going to x2c-QZVPPall with added diffuse functions. Hf to Hg instead have cc-pwCVTZ-PP and cc-pwCVQZ-PP, with core potentials. The valence is correlated, with any shells just under it, and the rest is frozen. It isn't extrapolated to a complete basis.", "thermal_terms": "An ideal gas at 1 bar, of rigid rotors with PBE0-D3(BJ)'s unscaled harmonic vibrations. The entropy of modes under about 100 cm⁻¹ is damped by Grimme's formula. Only one conformer counts, so entropies and free energies of floppy molecules are rough. All the methods share these terms, and the spin–orbit shift.", "charges_and_bond_orders": "Intrinsic charges and spin populations come from the DFT code's own form of intrinsic atomic orbitals, and bond orders are Wiberg–Mayer indices in similar orbitals.", "spin_orbit_coupling": "Its shift is that of self-consistent two-component PBE0, in a triple-zeta basis with spin–orbit core potentials on heavy atoms. A light degenerate radical has its first-order lowering instead, and a free F, Cl or Br atom has its hydride's shift plus that lowering (an atom's from the DFT code's built-in PBE atom)."}, "check_against_measurements": "This reaction counts as unchecked, as the check had too few cases like it. On 30 measured exchange enthalpies (nearly all the mean, per ligand, of replacing all of a centre's halides, methyls or hydrides with HF or water), ωB97M-V is off by a mean of 5 kJ/mol (11%), and passes the marks that were set beforehand.", "check_of_the_search": "Of 139 random reactions that were searched again, with 2.5 times the effort and other random starts, 0 of 263 species and 2 of 32 saddles came out over 4 kJ/mol lower. The largest fall in a barrier was 41 kJ/mol (13%). The reaction enthalpies moved by a mean of 0.1 kJ/mol (0.04%). That leaves out 1 whose repeat hadn't ended.", "products_less_reactants": {"enthalpy_at_298_K_kJ_per_mol": {"ωB97M-V": 47.1, "PBE0-D3(BJ)": 49.3, "r²SCAN-D4": 40.8, "ωB97M(2)": 44.1, "CCSD(T)": 43.6}, "agreement": "The 5 values agree on its sign. They span 8 kJ/mol, or 18% of ωB97M-V's.", "its_parts_kJ_per_mol": {"ωB97M-V electronic energy": 56.3, "spin–orbit shift": 1.3, "PBE0-D3(BJ) zero-point energy": -12.1, "heating to 298 K": 1.7}, "PBE0-D3(BJ)_entropy_at_298_K_J_per_mol_K": -8, "ωB97M-V_Gibbs_energy_at_1_bar_kJ_per_mol": {"298 K": 50, "500 K": 50, "700 K": 50}, "D3(BJ)_dispersion's_part_of_PBE0's_value_kJ_per_mol": -2.9}, "barrier": {"path": "One step, in the reactant's spin, in which one molecule of the co-reactant binds to the centre, and passes a hydrogen to the leaving ligand's donor atom. No other mechanism was searched, and one may be faster. Any complex of the two reactants isn't calculated here. Where a Lewis acid meets a base such as NH3 or H2O, the barrier from their complex can be higher by 100 kJ/mol or more.", "search": "It's the lowest found in 16 tries with the learned potential OrbMol-v2, refined in PBE0-D3(BJ). It was followed downhill to both sides in PBE0-D3(BJ) too.", "check_against_measurements": "This kind of step is unchecked, as the check had no such case. A check on 9 measured activation energies (of β-hydride elimination from alkyls of B, Al and Ga, and of the decay of SiH4, Si2H6 and GeH4) missed its marks, as only 5 gave a saddle in PBE0. With ωB97M-V added for such saddles, 9 of the same cases give one, and ωB97M-V is off by a mean of 10 kJ/mol (6.3%), and most on Si2H6, whose saddle lies under its products. Its changes between like molecules are 83% off, and too few are clear for a verdict.", "from_the_separate_reactants_to_the_saddle_without_tunnelling": {"enthalpy_at_298_K_kJ_per_mol": {"ωB97M-V": 176.9, "PBE0-D3(BJ)": 160.8, "r²SCAN-D4": 154.8, "ωB97M(2)": 179.2, "CCSD(T)": 181.7}, "agreement": "The 5 values agree on its sign. They span 27 kJ/mol, or 15% of ωB97M-V's.", "its_parts_kJ_per_mol": {"ωB97M-V electronic energy": 186.9, "spin–orbit shift": 1.6, "PBE0-D3(BJ) zero-point energy": -5.8, "heating to 298 K": -5.8}, "PBE0-D3(BJ)_entropy_at_298_K_J_per_mol_K": -130, "ωB97M-V_Gibbs_energy_at_1_bar_kJ_per_mol": {"298 K": 216, "500 K": 242, "700 K": 267}, "D3(BJ)_dispersion's_part_of_PBE0's_value_kJ_per_mol": -7.5}, "saddle_in_PBE0-D3(BJ)": {"imaginary_wavenumber_cm⁻¹": 1395, "breaking": [{"bond": "N–H", "length_Å": 1.215, "order": 0.5}, {"bond": "Bi–H", "length_Å": 2.393, "order": 0.25}], "forming": [{"bond": "H–H", "length_Å": 1.128, "order": 0.38}, {"bond": "Bi–N", "length_Å": 2.276, "order": 0.63}], "moving_hydrogen's_intrinsic_charge_e": 0.21, "centre's_intrinsic_charge_e": 0.62, "atoms_Å": "Bi 0.000 0.000 0.000; H 1.143 0.289 1.337; H 0.815 2.111 -0.778; H -1.228 -0.644 1.214; N -1.084 1.957 0.416; H -0.127 2.363 -0.212; H -1.997 2.053 -0.019; H -1.158 2.202 1.398"}}, "rates": {"method": "Transition-state theory for this one path, with no tunnelling or recrossing, for a free precursor molecule in 100 Pa of the co-reactant. It's capped where the step or its reverse would outrun the collisions of hard spheres 5 Å across. Where the two bind by over about 90 kJ/mol, most of the precursor can be held as their complex, and reacts more slowly than this. It's the forward rate alone, in the high-pressure limit, so a small molecule at a reactor's pressure can be far slower, and a surface far faster. The rates aren't checked against measurements, and an error of 10 kJ/mol changes one 8-fold at 300 °C. The methods share their entropies, whose error can be tenfold too, and isn't in the spread.", "200 °C": {"log10_of_the_rate_per_s": {"ωB97M-V": -16.3, "PBE0-D3(BJ)": -14.5, "r²SCAN-D4": -13.9, "ωB97M(2)": -16.6, "CCSD(T)": -16.8}, "spread_across_methods_in_powers_of_ten": 3.0, "in_ωB97M-V": {"set_by": "the saddle", "ΔH_kJ_per_mol": 178, "log10_of_the_prefactor_of_exp(−ΔH/RT)_per_s": 3.3}}, "300 °C": {"log10_of_the_rate_per_s": {"ωB97M-V": -12.8, "PBE0-D3(BJ)": -11.3, "r²SCAN-D4": -10.8, "ωB97M(2)": -13.0, "CCSD(T)": -13.2}, "spread_across_methods_in_powers_of_ten": 2.5, "in_ωB97M-V": {"set_by": "the saddle", "ΔH_kJ_per_mol": 178, "log10_of_the_prefactor_of_exp(−ΔH/RT)_per_s": 3.5}}, "400 °C": {"log10_of_the_rate_per_s": {"ωB97M-V": -10.3, "PBE0-D3(BJ)": -9.1, "r²SCAN-D4": -8.6, "ωB97M(2)": -10.5, "CCSD(T)": -10.7}, "spread_across_methods_in_powers_of_ten": 2.1, "in_ωB97M-V": {"set_by": "the saddle", "ΔH_kJ_per_mol": 180, "log10_of_the_prefactor_of_exp(−ΔH/RT)_per_s": 3.6}}}, "species": [{"species": "BiH3", "name": "bismuth trihydride", "formula": "H3Bi", "spin": "singlet", "starts_relaxed": {"by the learned potential": 16, "by DFT, until clearly higher": 3}, "in_PBE0-D3(BJ)": {"bonds_to_the_centre": [{"ligand": "H", "count": 3, "distances_Å": {"Bi–H": 1.785}, "bond_order": 0.99, "relaxed_force_constant_N_per_m": 199, "ligand's_intrinsic_charge_e": -0.1}], "angles_degrees": {"H–Bi–H": [90]}, "centre's_charge_e": {"intrinsic": 0.28, "Bader": 0.84}, "dipole_moment_D": 1.04, "highest_filled_level_eV": -7.7, "orbital_gap_eV": 7.14, "zero_point_energy_kJ_per_mol": 46.7, "entropy_at_298_K_J_per_mol_K": 241, "strongest_harmonic_infrared_bands_[cm⁻¹,km/mol]": [[755, 44], [775, 25], [1829, 207], [1839, 478]], "atoms_Å": "Bi 0.000 0.000 0.000; H 1.540 -0.833 -0.344; H 0.886 1.495 0.410; H 0.079 -0.530 1.702"}}, {"species": "NH3", "name": "ammonia", "formula": "H3N", "smiles": "N", "spin": "singlet"}, {"species": "BiH2(NH2)", "name": "amidodihydridobismuth", "formula": "H4BiN", "spin": "singlet", "starts_relaxed": {"by the learned potential": 24, "by DFT, until clearly higher": 3}, "in_PBE0-D3(BJ)": {"bonds_to_the_centre": [{"ligand": "H", "count": 1, "distances_Å": {"Bi–H": 1.787}, "bond_order": 0.97, "relaxed_force_constant_N_per_m": 197, "ligand's_intrinsic_charge_e": -0.11}, {"ligand": "H", "count": 1, "distances_Å": {"Bi–H": 1.804}, "bond_order": 0.94, "relaxed_force_constant_N_per_m": 182, "ligand's_intrinsic_charge_e": -0.14}, {"ligand": "NH2", "count": 1, "distances_Å": {"Bi–N": 2.148}, "bond_order": 0.91, "relaxed_force_constant_N_per_m": 210, "ligand's_intrinsic_charge_e": -0.35}], "angles_degrees": {"H–Bi–H": [89], "H–Bi–N": [92, 98]}, "centre's_charge_e": {"intrinsic": 0.6, "Bader": 1.07}, "dipole_moment_D": 1.32, "highest_filled_level_eV": -7.25, "orbital_gap_eV": 6.3, "zero_point_energy_kJ_per_mol": 98.9, "entropy_at_298_K_J_per_mol_K": 295, "strongest_harmonic_infrared_bands_[cm⁻¹,km/mol]": [[186, 30], [500, 97], [728, 45], [1768, 304], [1828, 249]], "atoms_Å": "Bi 0.000 0.000 0.000; H 1.362 1.021 0.545; H -0.683 1.414 -0.887; N 1.174 -0.823 -1.600; H 0.578 -1.409 -2.175; H 1.516 -0.087 -2.206"}}, {"species": "H2", "name": "hydrogen", "formula": "H2", "smiles": "[H][H]", "spin": "singlet"}], "run_times": ["search over shapes, conformers and spins, with the learned potential OrbMol-v2, 4 runs (2 to 6 atoms): 10 to 25 s each on 4 vCPUs (AMD EPYC).", "PBE0-D3(BJ) relaxations and vibrations, in the DFT code, 4 runs (2 to 6 atoms): 3 to 226 s each on 4 vCPUs (AMD EPYC).", "single points in four functionals, with PBE0's charges and bond orders, in the DFT code, 5 runs (2 to 8 atoms): 10 to 66 s each on 4 vCPUs (AMD EPYC).", "PBE0 single points without and with spin–orbit coupling, in the DFT code, 5 runs (2 to 8 atoms): 3 to 7 s each on 4 vCPUs (AMD EPYC).", "CCSD(T) in a triple-zeta basis, and MP2 in a quadruple-zeta one, in the DFT code, 3 runs (4 to 8 atoms): 10 to 19 s each on 8 vCPUs (AMD EPYC).", "CCSD(T) in a triple-zeta basis, and MP2 in a quadruple-zeta one, in the DFT code, 2 runs (2 to 4 atoms): 3 s each on 4 vCPUs (AMD EPYC).", "search for the saddle point, with the learned potential OrbMol-v2 (8 atoms): 104 s on 4 vCPUs (AMD EPYC).", "PBE0-D3(BJ) saddle search and vibrations, in the DFT code (8 atoms): 296 s on 4 vCPUs (AMD EPYC)."]}